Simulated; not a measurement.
{"formula": "BaCr2As2", "space_group": "I4/mmm", "property": "shifts of the vibrations at Γ with pressure", "method": {"name": "harmonic modes at Γ, from force constants by displacements in r²SCAN, in cells with 2% less and more volume, with the shape and atoms relaxed, in the same magnetic order", "program": "The DFT code, with our own scripts for the modes and their slopes", "known_error": "In our only test on a metal, Sb, the slope was nearly twice the measured one, while in 14 insulators without moments, half of 62 measured slopes, all under 10 cm⁻¹ per GPa, were met within 0.4."}, "notes": ["A Grüneisen parameter is −d ln ν/d ln V, and a slope is that times the frequency over the bulk modulus, both at zero pressure and 0 K.", "In our tests, two codes' Grüneisen parameters differed by up to 0.15 for lines above 170 cm⁻¹, and mostly by up to 0.4 for those from 90 to 150, and none under 90 was compared. For a line near 90 cm⁻¹ that pressure softens fast, they were −5.9 and −4.4.", "In our tests on 20 non-magnetic metals in r²SCAN, 1.5 times the k-points along each axis changed the highest line's Grüneisen parameter by 3% or less in 18, and by 10 and 14% in the other two.", "The k-points can move a metal's low modes far: in our tests a denser mesh raised one by half in one metal, and made a large imaginary one real in another.", "The remaining notes are on the crystal's structure and ground state.", "r²SCAN can give a metal moments that are too large, or that the real one lacks, and can choose the wrong order.", "r²SCAN's large moments on Cr made several metals' volumes over 5% too large in our tests."], "caution": "Some of these results are doubtful; see the notes after them.", "values": {"highest_mode_slope_cm-1_per_GPa": 5.4, "highest_mode_gruneisen_parameter": 1.18, "least_gruneisen_parameter_of_modes_from_50_cm-1": 0.9, "modes": [{"frequency_cm-1": 84, "symmetry": "Eu", "allowed_in": "infrared", "gruneisen_parameter": 2.9, "slope_cm-1_per_GPa": 4.5, "kinetic_energy_and_motion": "Ba 65%, Cr 18%, As 17%"}, {"frequency_cm-1": 102, "symmetry": "A2u", "allowed_in": "infrared", "gruneisen_parameter": 2.5, "slope_cm-1_per_GPa": 4.7, "kinetic_energy_and_motion": "Ba 64%, As 26%"}, {"frequency_cm-1": 113, "symmetry": "Eg", "allowed_in": "Raman", "gruneisen_parameter": 0.9, "slope_cm-1_per_GPa": 1.9, "kinetic_energy_and_motion": "As 66%, Cr 34%"}, {"frequency_cm-1": 170, "symmetry": "A1g", "allowed_in": "Raman", "gruneisen_parameter": 1.31, "slope_cm-1_per_GPa": 4.1, "kinetic_energy_and_motion": "As 100%"}, {"frequency_cm-1": 208, "symmetry": "B1g", "allowed_in": "Raman", "gruneisen_parameter": 1.24, "slope_cm-1_per_GPa": 4.8, "kinetic_energy_and_motion": "Cr 100%"}, {"frequency_cm-1": 239, "symmetry": "A2u", "allowed_in": "infrared", "gruneisen_parameter": 1.23, "slope_cm-1_per_GPa": 5.4, "kinetic_energy_and_motion": "Cr 64%, As 36%; stretches Cr–As"}, {"frequency_cm-1": 244, "symmetry": "Eu", "allowed_in": "infrared", "gruneisen_parameter": 1.06, "slope_cm-1_per_GPa": 4.7, "kinetic_energy_and_motion": "Cr 56%, As 44%; stretches Cr–As"}, {"frequency_cm-1": 251, "symmetry": "Eg", "allowed_in": "Raman", "gruneisen_parameter": 1.18, "slope_cm-1_per_GPa": 5.4, "kinetic_energy_and_motion": "Cr 66%, As 34%; stretches Cr–As"}], "bulk_modulus_GPa": 55, "percent_change_of_axes_for_1_percent_of_volume": {"a": 0.32, "c": 0.37}}, "structure": {"cell": {"a": 4.177, "c": 12.958}, "sites": [["Ba", "2a", 0, 0, 0], ["Cr", "4d", 0, 0.5, 0.25], ["As", "4e", 0, 0, 0.3595]], "relaxed_in": "r²SCAN", "starting_structure": "a calculated one from the Materials Project"}, "ground_state": {"method": "r²SCAN", "program": "dft", "energy_above_hull_meV_per_atom": 0, "magnetic_order": "antiferromagnetic"}, "notes_on_the_results": {"notes": ["If it's really a metal, free electrons largely hide the infrared lines.", "A separate calculation of its harmonic spectrum, by frozen waves, found no imaginary mode at its own wavevectors."]}, "run_times": {"this_property": ["r²SCAN relaxation in a fixed cell, 5 runs (10 atoms, 392 k-points, spin-polarised): from 14 s (1 step) to 18 s (3 steps) on 16 vCPUs (AMD EPYC), summing to 79 s.", "r²SCAN finite-difference Γ-point phonons with their ground state, 3 runs (10 atoms, 392 k-points, spin-polarised): 8.0 to 8.4 min each on 16 vCPUs (AMD EPYC), summing to 25 min.", "Together these used 6.9 vCPU-hours."]}}